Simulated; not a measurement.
{"formula": "AgB3O5", "space_group": "Pna2_1", "property": "infrared spectrum", "method": {"name": "r²SCAN, from the harmonic vibrations at Γ and the Born charges", "program": "dft", "known_error": "In our tests of r²SCAN on 200 measured infrared and Raman lines of 41 crystals, half of the frequencies were within 1.6% and nine in ten within 7%, soft ones worst, but no intensity was compared with a measurement."}, "notes": ["By symmetry, the optical modes are 27A2, seen in Raman spectra alone; and 26A1 + 26B1 + 26B2, seen in both Raman and infrared spectra.", "Only a few kinds of bond are examined in naming a mode's motion, so it may also stretch others.", "The lines are at their harmonic, transverse frequencies. Stability away from Γ wasn't calculated. Intensities are areas, averaged over directions and for a mole of the formula as it's written. A relative one has the largest as 100, and is null where symmetry forbids the line. Brackets give the direction of the field that is absorbed. Only the main shares of the kinetic energy are given.", "The remaining notes are on the crystal's structure and ground state.", "r²SCAN puts Cu's and Ag's filled d levels too high, so such a compound's gap is typically 0.8 to 1.5 eV too narrow, and can close."], "values": {"infrared_active_lines": 78, "strongest_line_cm-1": 992, "its_intensity_km_per_mol": 1467, "total_intensity_km_per_mol": 8483, "highest_polar_longitudinal_frequency_cm-1": 1485, "lines": [{"frequency_cm-1": 55, "symmetry": "A2", "relative_intensity": null, "raman_active": true, "kinetic_energy": "Ag 99%"}, {"frequency_cm-1": 72, "symmetry": "B2 (∥ b)", "relative_intensity": 0, "raman_active": true, "kinetic_energy": "Ag 93%"}, {"frequency_cm-1": 78, "symmetry": "B1 (∥ a)", "relative_intensity": 0, "raman_active": true, "kinetic_energy": "Ag 90%"}, {"frequency_cm-1": 78, "symmetry": "A1 (∥ c)", "relative_intensity": 1, "raman_active": true, "kinetic_energy": "Ag 62%, O 27%"}, {"frequency_cm-1": 84, "symmetry": "B2 (∥ b)", "relative_intensity": 0, "raman_active": true, "kinetic_energy": "Ag 99%"}, {"frequency_cm-1": 89, "symmetry": "B1 (∥ a)", "relative_intensity": 0, "raman_active": true, "kinetic_energy": "Ag 86%"}, {"frequency_cm-1": 90, "symmetry": "A1 (∥ c)", "relative_intensity": 0, "raman_active": true, "kinetic_energy": "Ag 85%"}, {"frequency_cm-1": 93, "symmetry": "A2", "relative_intensity": null, "raman_active": true, "kinetic_energy": "Ag 94%"}, {"frequency_cm-1": 98, "symmetry": "A1 (∥ c)", "relative_intensity": 0, "raman_active": true, "kinetic_energy": "Ag 85%"}, {"frequency_cm-1": 99, "symmetry": "A2", "relative_intensity": null, "raman_active": true, "kinetic_energy": "Ag 72%, O 22%"}, {"frequency_cm-1": 115, "symmetry": "B1 (∥ a)", "relative_intensity": 2, "raman_active": true, "kinetic_energy": "Ag 66%, O 25%"}, {"frequency_cm-1": 139, "symmetry": "A2", "relative_intensity": null, "raman_active": true, "kinetic_energy": "O 55%, Ag 29%, B 16%"}, {"frequency_cm-1": 142, "symmetry": "B2 (∥ b)", "relative_intensity": 2, "raman_active": true, "kinetic_energy": "O 57%, Ag 26%, B 17%"}, {"frequency_cm-1": 157, "symmetry": "B2 (∥ b)", "relative_intensity": 2, "raman_active": true, "kinetic_energy": "O 58%, Ag 29%"}, {"frequency_cm-1": 179, "symmetry": "A1 (∥ c)", "relative_intensity": 0, "raman_active": true, "kinetic_energy": "O 67%, B 18%, Ag 16%"}, {"frequency_cm-1": 197, "symmetry": "B1 (∥ a)", "relative_intensity": 0, "raman_active": true, "kinetic_energy": "O 86%"}, {"frequency_cm-1": 207, "symmetry": "A2", "relative_intensity": null, "raman_active": true, "kinetic_energy": "O 85%"}, {"frequency_cm-1": 220, "symmetry": "B1 (∥ a)", "relative_intensity": 0, "raman_active": true, "kinetic_energy": "O 78%, B 18%"}, {"frequency_cm-1": 220, "symmetry": "A1 (∥ c)", "relative_intensity": 0, "raman_active": true, "kinetic_energy": "O 92%"}, {"frequency_cm-1": 229, "symmetry": "B2 (∥ b)", "relative_intensity": 0, "raman_active": true, "kinetic_energy": "O 87%"}, {"frequency_cm-1": 242, "symmetry": "A2", "relative_intensity": null, "raman_active": true, "kinetic_energy": "O 86%"}, {"frequency_cm-1": 246, "symmetry": "B2 (∥ b)", "relative_intensity": 0, "raman_active": true, "kinetic_energy": "O 79%, B 20%"}, {"frequency_cm-1": 263, "symmetry": "B1 (∥ a)", "relative_intensity": 0, "raman_active": true, "kinetic_energy": "O 88%"}, {"frequency_cm-1": 264, "symmetry": "A1 (∥ c)", "relative_intensity": 0, "raman_active": true, "kinetic_energy": "O 84%, B 15%"}, {"frequency_cm-1": 281, "symmetry": "A1 (∥ c)", "relative_intensity": 0, "raman_active": true, "kinetic_energy": "O 92%"}, {"frequency_cm-1": 281, "symmetry": "A2", "relative_intensity": null, "raman_active": true, "kinetic_energy": "O 85%"}, {"frequency_cm-1": 309, "symmetry": "B2 (∥ b)", "relative_intensity": 0, "raman_active": true, "kinetic_energy": "O 92%"}, {"frequency_cm-1": 325, "symmetry": "B1 (∥ a)", "relative_intensity": 0, "raman_active": true, "kinetic_energy": "O 86%"}, {"frequency_cm-1": 332, "symmetry": "B2 (∥ b)", "relative_intensity": 0, "raman_active": true, "kinetic_energy": "O 76%, B 23%"}, {"frequency_cm-1": 338, "symmetry": "A2", "relative_intensity": null, "raman_active": true, "kinetic_energy": "O 84%, B 16%"}, {"frequency_cm-1": 359, "symmetry": "A1 (∥ c)", "relative_intensity": 0, "raman_active": true, "kinetic_energy": "O 78%, B 21%"}, {"frequency_cm-1": 366, "symmetry": "B1 (∥ a)", "relative_intensity": 0, "raman_active": true, "kinetic_energy": "O 85%"}, {"frequency_cm-1": 372, "symmetry": "B2 (∥ b)", "relative_intensity": 0, "raman_active": true, "kinetic_energy": "O 90%"}, {"frequency_cm-1": 392, "symmetry": "A1 (∥ c)", "relative_intensity": 1, "raman_active": true, "kinetic_energy": "O 72%, B 27%"}, {"frequency_cm-1": 403, "symmetry": "B1 (∥ a)", "relative_intensity": 0, "raman_active": true, "kinetic_energy": "O 87%"}, {"frequency_cm-1": 413, "symmetry": "A2", "relative_intensity": null, "raman_active": true, "kinetic_energy": "O 78%, B 22%"}, {"frequency_cm-1": 430, "symmetry": "A2", "relative_intensity": null, "raman_active": true, "kinetic_energy": "O 92%"}, {"frequency_cm-1": 445, "symmetry": "B2 (∥ b)", "relative_intensity": 0, "raman_active": true, "kinetic_energy": "O 89%"}, {"frequency_cm-1": 472, "symmetry": "B1 (∥ a)", "relative_intensity": 0, "raman_active": true, "kinetic_energy": "O 92%"}, {"frequency_cm-1": 501, "symmetry": "A1 (∥ c)", "relative_intensity": 0, "raman_active": true, "kinetic_energy": "O 98%"}, {"frequency_cm-1": 514, "symmetry": "A2", "relative_intensity": null, "raman_active": true, "kinetic_energy": "O 73%, B 27%"}, {"frequency_cm-1": 539, "symmetry": "A1 (∥ c)", "relative_intensity": 2, "raman_active": true, "kinetic_energy": "O 77%, B 23%"}, {"frequency_cm-1": 539, "symmetry": "A2", "relative_intensity": null, "raman_active": true, "kinetic_energy": "O 85%, B 15%"}, {"frequency_cm-1": 557, "symmetry": "B2 (∥ b)", "relative_intensity": 2, "raman_active": true, "kinetic_energy": "O 68%, B 32%"}, {"frequency_cm-1": 558, "symmetry": "B1 (∥ a)", "relative_intensity": 0, "raman_active": true, "kinetic_energy": "O 60%, B 40%"}, {"frequency_cm-1": 575, "symmetry": "B1 (∥ a)", "relative_intensity": 2, "raman_active": true, "kinetic_energy": "O 58%, B 42%"}, {"frequency_cm-1": 583, "symmetry": "A2", "relative_intensity": null, "raman_active": true, "kinetic_energy": "O 52%, B 48%"}, {"frequency_cm-1": 585, "symmetry": "B2 (∥ b)", "relative_intensity": 0, "raman_active": true, "kinetic_energy": "O 54%, B 46%"}, {"frequency_cm-1": 587, "symmetry": "A1 (∥ c)", "relative_intensity": 7, "raman_active": true, "kinetic_energy": "O 60%, B 40%"}, {"frequency_cm-1": 600, "symmetry": "A2", "relative_intensity": null, "raman_active": true, "kinetic_energy": "O 67%, B 33%"}, {"frequency_cm-1": 602, "symmetry": "B1 (∥ a)", "relative_intensity": 9, "raman_active": true, "kinetic_energy": "O 63%, B 37%"}, {"frequency_cm-1": 618, "symmetry": "A1 (∥ c)", "relative_intensity": 0, "raman_active": true, "kinetic_energy": "B 60%, O 40%"}, {"frequency_cm-1": 625, "symmetry": "B2 (∥ b)", "relative_intensity": 0, "raman_active": true, "kinetic_energy": "O 52%, B 48%"}, {"frequency_cm-1": 631, "symmetry": "A2", "relative_intensity": null, "raman_active": true, "kinetic_energy": "B 56%, O 44%", "motion": "stretches B–O"}, {"frequency_cm-1": 634, "symmetry": "A1 (∥ c)", "relative_intensity": 4, "raman_active": true, "kinetic_energy": "B 63%, O 37%"}, {"frequency_cm-1": 644, "symmetry": "B1 (∥ a)", "relative_intensity": 0, "raman_active": true, "kinetic_energy": "B 75%, O 25%"}, {"frequency_cm-1": 649, "symmetry": "A1 (∥ c)", "relative_intensity": 44, "raman_active": true, "kinetic_energy": "B 52%, O 48%"}, {"frequency_cm-1": 650, "symmetry": "B2 (∥ b)", "relative_intensity": 5, "raman_active": true, "kinetic_energy": "O 58%, B 42%"}, {"frequency_cm-1": 650, "symmetry": "A2", "relative_intensity": null, "raman_active": true, "kinetic_energy": "B 69%, O 31%"}, {"frequency_cm-1": 657, "symmetry": "B1 (∥ a)", "relative_intensity": 22, "raman_active": true, "kinetic_energy": "O 66%, B 34%", "motion": "stretches B–O"}, {"frequency_cm-1": 657, "symmetry": "A2", "relative_intensity": null, "raman_active": true, "kinetic_energy": "B 56%, O 44%"}, {"frequency_cm-1": 671, "symmetry": "B2 (∥ b)", "relative_intensity": 0, "raman_active": true, "kinetic_energy": "O 63%, B 37%"}, {"frequency_cm-1": 678, "symmetry": "A1 (∥ c)", "relative_intensity": 1, "raman_active": true, "kinetic_energy": "O 61%, B 39%"}, {"frequency_cm-1": 732, "symmetry": "B2 (∥ b)", "relative_intensity": 2, "raman_active": true, "kinetic_energy": "O 65%, B 35%"}, {"frequency_cm-1": 734, "symmetry": "A2", "relative_intensity": null, "raman_active": true, "kinetic_energy": "O 88%", "motion": "stretches B–O"}, {"frequency_cm-1": 736, "symmetry": "A1 (∥ c)", "relative_intensity": 4, "raman_active": true, "kinetic_energy": "O 90%", "motion": "stretches B–O"}, {"frequency_cm-1": 741, "symmetry": "A1 (∥ c)", "relative_intensity": 4, "raman_active": true, "kinetic_energy": "O 91%", "motion": "stretches B–O"}, {"frequency_cm-1": 759, "symmetry": "B1 (∥ a)", "relative_intensity": 0, "raman_active": true, "kinetic_energy": "O 90%"}, {"frequency_cm-1": 765, "symmetry": "B2 (∥ b)", "relative_intensity": 0, "raman_active": true, "kinetic_energy": "O 79%, B 21%", "motion": "stretches B–O"}, {"frequency_cm-1": 770, "symmetry": "A2", "relative_intensity": null, "raman_active": true, "kinetic_energy": "O 90%"}, {"frequency_cm-1": 803, "symmetry": "B1 (∥ a)", "relative_intensity": 0, "raman_active": true, "kinetic_energy": "O 83%, B 17%", "motion": "stretches B–O"}, {"frequency_cm-1": 816, "symmetry": "A2", "relative_intensity": null, "raman_active": true, "kinetic_energy": "O 66%, B 34%"}, {"frequency_cm-1": 818, "symmetry": "B2 (∥ b)", "relative_intensity": 2, "raman_active": true, "kinetic_energy": "O 88%", "motion": "stretches B–O"}, {"frequency_cm-1": 833, "symmetry": "B1 (∥ a)", "relative_intensity": 20, "raman_active": true, "kinetic_energy": "O 72%, B 28%"}, {"frequency_cm-1": 859, "symmetry": "A1 (∥ c)", "relative_intensity": 1, "raman_active": true, "kinetic_energy": "O 61%, B 39%", "motion": "stretches B–O"}, {"frequency_cm-1": 884, "symmetry": "B1 (∥ a)", "relative_intensity": 1, "raman_active": true, "kinetic_energy": "O 52%, B 48%", "motion": "stretches B–O"}, {"frequency_cm-1": 910, "symmetry": "A2", "relative_intensity": null, "raman_active": true, "kinetic_energy": "O 56%, B 44%", "motion": "stretches B–O"}, {"frequency_cm-1": 910, "symmetry": "B2 (∥ b)", "relative_intensity": 20, "raman_active": true, "kinetic_energy": "O 53%, B 47%", "motion": "stretches B–O"}, {"frequency_cm-1": 912, "symmetry": "B1 (∥ a)", "relative_intensity": 9, "raman_active": true, "kinetic_energy": "B 50%, O 50%", "motion": "stretches B–O"}, {"frequency_cm-1": 958, "symmetry": "A1 (∥ c)", "relative_intensity": 22, "raman_active": true, "kinetic_energy": "B 74%, O 26%", "motion": "stretches B–O"}, {"frequency_cm-1": 968, "symmetry": "B2 (∥ b)", "relative_intensity": 0, "raman_active": true, "kinetic_energy": "B 78%, O 22%", "motion": "stretches B–O"}, {"frequency_cm-1": 977, "symmetry": "B1 (∥ a)", "relative_intensity": 0, "raman_active": true, "kinetic_energy": "B 81%, O 19%", "motion": "stretches B–O"}, {"frequency_cm-1": 982, "symmetry": "A1 (∥ c)", "relative_intensity": 1, "raman_active": true, "kinetic_energy": "O 60%, B 40%", "motion": "stretches B–O"}, {"frequency_cm-1": 992, "symmetry": "B2 (∥ b)", "relative_intensity": 100, "raman_active": true, "kinetic_energy": "B 70%, O 30%", "motion": "stretches B–O"}, {"frequency_cm-1": 1056, "symmetry": "A2", "relative_intensity": null, "raman_active": true, "kinetic_energy": "B 65%, O 35%", "motion": "stretches B–O"}, {"frequency_cm-1": 1056, "symmetry": "A1 (∥ c)", "relative_intensity": 24, "raman_active": true, "kinetic_energy": "B 60%, O 40%", "motion": "stretches B–O"}, {"frequency_cm-1": 1103, "symmetry": "B2 (∥ b)", "relative_intensity": 9, "raman_active": true, "kinetic_energy": "O 59%, B 41%", "motion": "stretches B–O"}, {"frequency_cm-1": 1104, "symmetry": "A2", "relative_intensity": null, "raman_active": true, "kinetic_energy": "B 82%, O 18%", "motion": "stretches B–O"}, {"frequency_cm-1": 1109, "symmetry": "B1 (∥ a)", "relative_intensity": 66, "raman_active": true, "kinetic_energy": "B 54%, O 46%", "motion": "stretches B–O"}, {"frequency_cm-1": 1131, "symmetry": "A2", "relative_intensity": null, "raman_active": true, "kinetic_energy": "O 59%, B 41%", "motion": "stretches B–O"}, {"frequency_cm-1": 1152, "symmetry": "B2 (∥ b)", "relative_intensity": 5, "raman_active": true, "kinetic_energy": "O 53%, B 47%", "motion": "stretches B–O"}, {"frequency_cm-1": 1159, "symmetry": "A1 (∥ c)", "relative_intensity": 22, "raman_active": true, "kinetic_energy": "B 69%, O 31%", "motion": "stretches B–O"}, {"frequency_cm-1": 1174, "symmetry": "B1 (∥ a)", "relative_intensity": 15, "raman_active": true, "kinetic_energy": "B 59%, O 41%", "motion": "stretches B–O"}, {"frequency_cm-1": 1212, "symmetry": "A1 (∥ c)", "relative_intensity": 7, "raman_active": true, "kinetic_energy": "O 55%, B 45%", "motion": "stretches B–O"}, {"frequency_cm-1": 1216, "symmetry": "B1 (∥ a)", "relative_intensity": 9, "raman_active": true, "kinetic_energy": "B 70%, O 30%", "motion": "stretches B–O"}, {"frequency_cm-1": 1232, "symmetry": "A2", "relative_intensity": null, "raman_active": true, "kinetic_energy": "B 63%, O 37%", "motion": "stretches B–O"}, {"frequency_cm-1": 1233, "symmetry": "B2 (∥ b)", "relative_intensity": 4, "raman_active": true, "kinetic_energy": "B 70%, O 30%", "motion": "stretches B–O"}, {"frequency_cm-1": 1301, "symmetry": "B1 (∥ a)", "relative_intensity": 42, "raman_active": true, "kinetic_energy": "B 69%, O 31%", "motion": "stretches B–O"}, {"frequency_cm-1": 1335, "symmetry": "A1 (∥ c)", "relative_intensity": 0, "raman_active": true, "kinetic_energy": "B 65%, O 35%", "motion": "stretches B–O"}, {"frequency_cm-1": 1352, "symmetry": "B2 (∥ b)", "relative_intensity": 41, "raman_active": true, "kinetic_energy": "B 72%, O 28%", "motion": "stretches B–O"}, {"frequency_cm-1": 1368, "symmetry": "A2", "relative_intensity": null, "raman_active": true, "kinetic_energy": "B 66%, O 34%", "motion": "stretches B–O"}, {"frequency_cm-1": 1371, "symmetry": "A1 (∥ c)", "relative_intensity": 2, "raman_active": true, "kinetic_energy": "B 77%, O 23%", "motion": "stretches B–O"}, {"frequency_cm-1": 1394, "symmetry": "B2 (∥ b)", "relative_intensity": 29, "raman_active": true, "kinetic_energy": "B 70%, O 30%", "motion": "stretches B–O"}, {"frequency_cm-1": 1471, "symmetry": "B1 (∥ a)", "relative_intensity": 6, "raman_active": true, "kinetic_energy": "B 66%, O 34%", "motion": "stretches B–O"}, {"frequency_cm-1": 1488, "symmetry": "A2", "relative_intensity": null, "raman_active": true, "kinetic_energy": "B 68%, O 32%", "motion": "stretches B–O"}]}, "structure": {"cell": {"a": 10.349, "b": 8.317, "c": 3.874}, "sites": [["Ag", "4a", 0.0776, 0.0877, 0], ["B", "4a", 0.028, 0.3981, 0.4226], ["B", "4a", 0.1636, 0.7447, 0.1554], ["B", "4a", 0.1861, 0.4584, 0.9647], ["O", "4a", 0.035, 0.7448, 0.0617], ["O", "4a", 0.0727, 0.5072, 0.7214], ["O", "4a", 0.1324, 0.3518, 0.2137], ["O", "4a", 0.2058, 0.8882, 0.2849], ["O", "4a", 0.2352, 0.6095, 0.1166]], "relaxed_in": "r²SCAN", "starting_structure": "a calculated one from the Materials Project"}, "ground_state": {"method": "r²SCAN", "program": "dft", "energy_above_hull_meV_per_atom": 7, "magnetic_order": "none"}, "notes_on_the_results": {"notes": ["The Born charges, as means over directions and each element's atoms, are 1.38 for Ag, 2.47 for B and −1.76 for O. A line's dipole needn't follow from the mean Born charges, since their principal values run from 0.94 to 3.09 for B and from −2.87 to −0.89 for O.", "The remaining notes are on the crystal's structure and ground state.", "The crystal lies 7 meV per atom above another structure of this formula, one built by analogy with a form of LiB₃O₅, in space group Pna2_1 too but 11% larger in volume."]}, "run_times": {"this_property": ["r²SCAN DFPT Γ-point phonons, permittivity and Born charges with their ground state (36 atoms, 60 k-points, further k-points of its own for the field's response): 3.3 min on 16 vCPUs (AMD EPYC)."]}}